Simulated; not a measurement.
{"formula": "AuTe2Se", "space_group": "C2/m", "property": "optical response and colour of a metal", "method": {"name": "r²SCAN+rVV10", "program": "dft", "known_error": "In our tests on 21 metals, its reflectance near 633 nm missed the measured one by 4 percentage points in the median, but by 19 to 28 in copper, TiN and AuAl₂, and in an earlier test by 38 in VN."}, "notes": ["The spectrum is that of independent particles, without local fields or spin–orbit coupling. The free electrons' damping isn't calculated, but taken as 0.1 eV. The transitions between bands are smeared by 0.1 eV, and their lifetimes, which would smooth peaks and dips, are left out.", "A reflectance is a flat surface's at normal incidence, and the colour is that of its mirror reflection in daylight. They and ε are means over polarisations. The film is free-standing and has that mean ε, and the sunlight is AM1.5G. The sphere is far smaller than the wavelength, and a value for a range is a mean over photon energy.", "r²SCAN+rVV10 puts the filled d bands of Au too high, so any transitions from them begin too low, in a true metal by some tenths of an eV.", "The lowest plasmon is taken as the first energy at which ε₁ rises through zero with an ε₂ under 2, or under 5 if that zero is sharp. The strongest peak of energy loss can lie far higher. Over 8 eV ε₁ often grazes zero, so the plasmon can be many eV wide, and another zero could have counted. Its energy hasn't been tested against measurement."], "structure": {"cell": {"a": 7.258, "b": 4.068, "c": 7.113, "beta": 106.12}, "sites": [["Au", "2a", 0, 0, 0], ["Te", "4i", 0.2886, 0, 0.7795], ["Se", "2d", 0, 0.5, 0.5]], "relaxed_in": "r²SCAN+rVV10", "starting_structure": "a calculated one from the Alexandria database"}, "values": {"unscreened_plasma_energy_of_free_electrons_eV": 7.15, "least_unscreened_plasma_energy_over_polarisations_eV": 5.51, "polarisation_of_plasmon_and_onset": "in the direction in which the crystal conducts best", "lowest_plasmon_eV": 17.29, "interband_onset_eV": null, "reflectance_percent": {"450 nm": 81, "550 nm": 81, "633 nm": 82, "650 nm": 82}, "permittivity_at_633_nm": {"ε1": -27, "ε2": 19}, "interband_ε2": {"0.5 eV": 89, "0.75 eV": 58, "1 eV": 54, "1.25 eV": 52, "1.5 eV": 33, "2 eV": 17, "3 eV": 4.8, "5 eV": 3.7}, "plasmonic_quality_−ε1/ε2_at_633_nm": 1.4, "colour_CIELAB": {"L*": 92, "a*": 0, "b*": 0, "C*": 0}, "sunlight_absorbed_by_an_opaque_piece_percent": 19, "daylight_through_a_10_nm_film_percent": 20, "width_of_hyperbolic_range_eV": 0.0, "absorption_of_a_small_sphere_in_water_um2_per_um3": {"400 to 700 nm": 9.9, "700 to 1350 nm": 1.9}, "mean_interband_ε2_from_800_to_2500_nm": 55}, "ground_state": {"method": "r²SCAN+rVV10", "program": "dft", "energy_above_hull_meV_per_atom": 96, "magnetic_order": "none"}, "notes_on_the_results": {"notes": ["The free electrons' plasma energy is 7.15 eV (9.3 at 32° from c, 6.0 along b and 5.5 at 49° from a). The plasmon is given for light polarised in the direction in which the crystal conducts best. That polarisation's ε₁ first rises through zero at 6.19 eV, but with an ε₂ of 2.2 that is too damped to count as a plasmon. With such a loss a zero counts only if its width is under a fifth of its energy, and this one's width is 1.60 eV. The lowest zero that is sharp, or has little loss, is the plasmon at 17.29 eV.", "Up to 8 eV, the mean ε₂ of the transitions between bands has a local peak of 4.8 at 4.2 eV. For light polarised in the direction in which the crystal conducts best, the ε₂ of the transitions between bands is already over 1 at 0.3 eV, the lowest energy that is looked at, so no onset is given. A clear window, in which it stays under 1 just above the plasmon, is looked for only where the plasmon lies under 5 eV.", "Between 0.5 and 5 eV, a small sphere of it in water absorbs with its most prominent peak at 3.61 eV, where its cross-section for each volume is 79 μm² per μm³ and ε is −4.5 + 3.2i for the polarisation that absorbs most. By 5 eV that cross-section has risen further, to 162. The sphere's plasmon needs ε₁ near −3.5 and a small ε₂.", "From 6.17 eV to 7.26 eV, ε₁ is negative for one polarisation and positive for another, and that is the widest of several such stretches. But to count as hyperbolic it has to be larger in size than ε₂ in both, and no such range is 0.05 eV wide. Within that stretch it comes nearest at 6.48 eV, where ε is −0.56 + 2.3i at 40° from c and 0.87 + 3.4i along b."]}, "run_times": {"this_property": ["r²SCAN+rVV10 single point with independent-particle optics (4 atoms, 576 k-points, 288-point k-mesh for the optics, 63 bands, k·p interpolation between the k-points): 1.9 min on 4 vCPUs (Intel Xeon)."]}}